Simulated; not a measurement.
{"formula": "Ag4Zn3Al2", "space_group": "P-1", "property": "plasma frequency and Fermi velocity", "method": {"name": "r²SCAN", "program": "The DFT code and BoltzTraP2 26.3.1", "known_error": "In our tests on 28 metals, its plasma frequencies missed the measured ones by 13% in the median and were mostly too high, most of all in the magnets Fe and FeSn, at 1.7 and 2.6 times the measured."}, "notes": ["BoltzTraP2 interpolated the bands from 2167 irreducible k-points. The sums over the Fermi surface are at 300 K, without spin–orbit coupling. The plasma frequency is Drude's, unscreened. All electrons are taken to have one mean free path λ, which isn't calculated. Correlations that make electrons heavier are left out."], "structure": {"cell": {"a": 4.895, "b": 4.937, "c": 6.978, "alpha": 82.3, "beta": 75.71, "gamma": 59.78}, "sites": [["Ag", "2i", 0.1369, 0.3072, 0.6588], ["Ag", "2i", 0.3396, 0.3295, 0.0039], ["Zn", "1a", 0, 0, 0], ["Zn", "2i", 0.208, 0.0049, 0.3327], ["Al", "2i", 0.4447, 0.6577, 0.6716]], "relaxed_in": "r²SCAN", "starting_structure": "a calculated one from the Alexandria database"}, "values": {"plasma_frequency_eV": 6.86, "rms_fermi_velocity_1e5_m_per_s": 11.8, "resistivity_times_mean_free_path_1e-16_ohm_m2": 12.9, "lowest_plasma_frequency_eV": 6.34, "highest_plasma_frequency_eV": 7.36, "resistivity_times_mean_free_path_along_best_axis_1e-16_ohm_m2": 11.9, "resistivity_times_mean_free_path_along_worst_axis_1e-16_ohm_m2": 14.3}, "ground_state": {"method": "r²SCAN", "program": "dft", "energy_above_hull_meV_per_atom": 12, "magnetic_order": "none"}, "notes_on_the_results": {"notes": ["The plasma frequency is 7.36 eV at 5° from [10−1], 6.84 at 27° from [1−11] and 6.34 at 18° from b, with a root mean square of 6.86. On their own k-mesh, these sums have 0.20 states per eV and atom at the Fermi level.", "The resistivity times λ is 11.9 × 10⁻¹⁶ Ω m² at 25° from [10−1], 12.7 at 7° from [1−11] and 14.3 at 22° from b, with a harmonic mean of 12.9."]}, "run_times": {"this_property": ["r²SCAN single point with band energies, 6 runs (9 atoms, 320 k-points): from 14 s (bands at 302 k-points) to 31 s (bands at 1,084 k-points) on 16 vCPUs (AMD EPYC), summing to 2.2 min.", "BoltzTraP2, band interpolation and Boltzmann transport, 3 runs (9 atoms, 4 bands): from 11 s (302 irreducible k-points) to 23 s (2,167 irreducible k-points) on 4 vCPUs (AMD EPYC), summing to 47 s.", "Together these used 38 vCPU-minutes."]}}